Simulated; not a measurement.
{"formula": "PuOSe", "space_group": "P4/nmm", "property": "magnetic ground state among collinear orders", "method": {"name": "r²SCAN", "program": "dft", "known_error": "On compounds of Ce, Yb and the actinides in our tests, it told rightly whether a magnet has a net moment or is an antiferromagnet in 29 of 41, and gave moments to 30 of 43 that have no magnetic order."}, "notes": ["The moments are spins alone, and a site's is that within a sphere whose radius is about 0.4 of its atom's shortest bond.", "The values with spin–orbit coupling rest on a further run, with no atom moved and the spins started along c. All the others leave it out. A small change in an actinide's spin doesn't show that the coupling matters little.", "One compound that might be among its lowest competing phases, Pu₃O₃Se₂ (structure by analogy, space group Pnma, with 32 atoms in its primitive cell), went uncalculated, so the energy above the hull may be too low.", "A partly filled 5f shell has several states in r²SCAN, and a calculation can end in one that is up to 0.1 eV per atom above the lowest, with another gap and another ranking of the magnetic orders.", "The moments on plutonium are the spins alone, without the orbital moment, which opposes the spin and is usually as large or larger. The real moments on plutonium, and their order, may be quite different, or they may vanish.", "r²SCAN puts the filled 5f levels of plutonium too high and the empty ones too low, so the real gap may be much wider than r²SCAN's."], "caution": "Some of these results are doubtful; see the notes after them.", "structure": {"origin_choice": 2, "cell": {"a": 3.895, "c": 6.953}, "sites": [["Pu", "2c", 0.25, 0.25, 0.1828], ["O", "2a", 0.75, 0.25, 0], ["Se", "2c", 0.25, 0.25, 0.6306]], "relaxed_in": "r²SCAN", "starting_structure": "a calculated one from the Alexandria database"}, "values": {"magnetic_order": "antiferromagnetic", "kind_of_order_is_decided_in_this_method": false, "net_moment_μB_per_formula_unit": 0.0, "site_moments_μB": {"Pu": [3.76, -3.76], "Se": [0.08, -0.08]}, "with_spin_orbit": {"sizes_of_spin_moments_μB": {"Pu": 3.58}}, "without_it_on_the_same_k_points": {"sizes_of_spin_moments_μB": {"Pu": 3.76}}, "list_of_orders_from_another_structure_or_filling": [{"order": "spins opposed in half of the Pu–Pu pairs at 3.73 Å, half at 3.88 Å and none at 7.04 Å", "energy_meV_per_magnetic_atom": -238}, {"order": "spins opposed in half of the Pu–Pu pairs at 3.73 Å, half at 3.88 Å and half at 7.04 Å", "energy_meV_per_magnetic_atom": -237}, {"order": "spins opposed in half of the Pu–Pu pairs at 3.73 Å, half at 3.88 Å and all at 7.04 Å", "energy_meV_per_magnetic_atom": -236}, {"order": "spins opposed in half of the Pu–Pu pairs at 3.73 Å, all at 3.88 Å and none at 7.04 Å", "energy_meV_per_magnetic_atom": -60}, {"order": "parallel spins", "energy_meV_per_magnetic_atom": 0}, {"order": "the ground state's order (spins opposed in all of the Pu–Pu pairs at 3.73 Å, none at 3.88 Å and none at 7.04 Å)", "energy_meV_per_magnetic_atom": 19.2}]}, "ground_state": {"method": "r²SCAN", "program": "dft", "energy_above_hull_meV_per_atom": 0}, "notes_on_the_results": {"notes": ["By their coarse meshes of k-points, the list's energies can be several meV off.", "The magnetic order is undecided, since the lowest states are too close to rank with confidence. One of them has a net moment of 4.0 μB per formula unit, and the values are for another. Spins are opposed in all of the Pu–Pu pairs at 3.75 Å and in none at 3.90 Å. The spins form alternating (001) layers, 2.5 to 4.4 Å apart.", "This is the lowest state found from 13 collinear starts. The list's distances and energies, per Pu, are from rougher runs with fewer k-points, on the structure to which parallel spins first relaxed. With the two compared states relaxed and with the full k-points, this state lies 2.2 meV per Pu below parallel spins. The order that is lowest in the list ends 15.2 meV per Pu above this one. The list leaves out further states, from −59 up.", "Parallel spins gain 270 meV per Pu on leaving the crystal's symmetry, under which the electrons share a degenerate level's orbitals equally. That comes from filling some of those orbitals rather than others, together with the distortion, and mostly from the filling if the atoms hardly move. The comparison of the orders allows for it.", "Spin–orbit coupling, which the search of orders leaves out, splits an f shell's levels by itself, so the real crystal may gain nothing by distorting.", "A distortion to a lower symmetry strains the crystal by up to 0.4% and shifts atoms by up to 0.04 Å, which is averaged out in the structure that is given. Before that averaging, Pu has 4 O (1 at 2.30, 2 at 2.33 and 1 at 2.35 Å).", "The list is from before parallel spins gained 270 meV per Pu, so its differences hold much of that gain, and aren't couplings of the spins."]}}